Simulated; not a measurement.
{"formula": "Rb2H7P3O9", "space_group": "P-1", "property": "Seebeck coefficient against doping and temperature", "of": {"carriers": "holes"}, "method": {"name": "Boltzmann equation at a constant relaxation time, on HSE06's bands with spin–orbit coupling, as our own script fitted them to its levels and r²SCAN's", "program": "The DFT code and BoltzTraP2 26.3.1", "known_error": "In our only tests with gaps over 1 eV in r²SCAN, on three oxides and TiCoSb, whose gaps reach 2.2 eV, it fell short of all 14 measured coefficients, typically by a third. Our checks add no k-points between the lines that a note describes, so a value can occasionally be off by several times what they show, above all where many bands cross near an edge, as in a supercell."}, "notes": ["Each mass is that of one parabolic band with as many holes and the same conductivity or Seebeck coefficient.", "The values without an axis are for grains of all orientations side by side. In so low a symmetry the axes are the conductivity's principal ones, which are found anew at each doping and temperature.", "While one sign of carrier conducts, the coefficient depends on how the relaxation time changes with energy, and not on its length. The second set of values has scattering in proportion to the density of states, which in doped crystals missed measurements by more, nearly always falling short, and sometimes had the wrong sign.", "Doping only moves the Fermi level in the static crystal's bands, which is crude at 10²¹ per cm³. Phonon drag and polarons are left out, and whether the crystal can be so doped or so heated isn't calculated.", "The remaining notes are on the crystal's structure and ground state.", "The gap in r²SCAN is typically 20 to 30% too narrow, by our tests."], "caution": "Some of these results are doubtful; see the notes after them.", "structure": {"cell": {"a": 7.783, "b": 8.731, "c": 9.32, "alpha": 79.57, "beta": 67.25, "gamma": 88.53}, "sites": [["Rb", "2i", 0.0921, 0.0772, 0.1504], ["Rb", "2i", 0.1951, 0.5935, 0.0966], ["H", "2i", 0.148, 0.5952, 0.5001], ["H", "2i", 0.2466, 0.9119, 0.4248], ["H", "2i", 0.1978, 0.2552, 0.6353], ["H", "2i", 0.347, 0.2856, 0.2635], ["H", "2i", 0.4264, 0.5065, 0.664], ["H", "2i", 0.4296, 0.9068, 0.622], ["H", "2i", 0.4568, 0.8265, 0.2208], ["P", "2i", 0.0306, 0.7217, 0.512], ["P", "2i", 0.3525, 0.359, 0.7527], ["P", "2i", 0.4448, 0.8955, 0.7684], ["O", "2i", 0.0044, 0.2414, 0.6389], ["O", "2i", 0.1347, 0.3172, 0.3333], ["O", "2i", 0.1472, 0.8595, 0.5268], ["O", "2i", 0.1799, 0.3721, 0.893], ["O", "2i", 0.2577, 0.9048, 0.8961], ["O", "2i", 0.3289, 0.2612, 0.6363], ["O", "2i", 0.4027, 0.9849, 0.2536], ["O", "2i", 0.4831, 0.2738, 0.1993], ["O", "2i", 0.4823, 0.7126, 0.206]], "relaxed_in": "r²SCAN", "starting_structure": "a measured one from the Crystallography Open Database"}, "values": {"net_doping_per_cm3": [1e+18, 1e+19, 1e+20, 1e+21], "seebeck_coefficient_microvolt_per_K": {"300 K": [790, 591, 392, 190], "600 K": [821, 622, 424, 222], "900 K": [841, 642, 444, 243]}, "seebeck_coefficient_with_scattering_by_density_of_states_microvolt_per_K": {"300 K": [795, 596, 398, 197], "600 K": [825, 626, 428, 226], "900 K": [844, 646, 447, 247]}, "seebeck_coefficient_by_axis_microvolt_per_K": {"best conducting": {"300 K": [783, 584, 385, 180], "600 K": [807, 608, 409, 207], "900 K": [825, 626, 428, 226]}, "second": {"300 K": [802, 604, 406, 208], "600 K": [844, 646, 448, 248], "900 K": [861, 662, 464, 263]}, "third": {"300 K": [843, 645, 448, 260], "600 K": [879, 680, 482, 280], "900 K": [null, null, null, null]}}, "conductivity_over_relaxation_time_1e18_per_ohm_m_s": {"300 K": [0.0014, 0.014, 0.14, 1.3], "600 K": [0.00093, 0.0093, 0.092, 0.86], "900 K": [0.00067, 0.0067, 0.067, 0.63]}, "conductivity_over_relaxation_time_by_axis_1e18_per_ohm_m_s": {"best conducting": {"300 K": [0.0033, 0.033, 0.33, 3.0], "600 K": [0.002, 0.02, 0.2, 1.8], "900 K": [0.0013, 0.013, 0.13, 1.2]}, "second": {"300 K": [0.0007, 0.007, 0.069, 0.65], "600 K": [0.00054, 0.0054, 0.054, 0.52], "900 K": [0.00043, 0.0043, 0.043, 0.42]}, "third": {"300 K": [0.00025, 0.0025, 0.025, 0.24], "600 K": [0.00027, 0.0027, 0.027, 0.27], "900 K": [null, null, null, null]}}, "fermi_level_below_the_valence_band_top_eV": {"300 K": [-0.2, -0.14, -0.08, -0.01], "600 K": [-0.43, -0.31, -0.19, -0.06], "900 K": [-0.67, -0.49, -0.31, -0.13]}, "conductivity_mass_in_electron_masses": {"300 K": [20, 20, 20, 21], "600 K": [30, 30, 31, 33], "900 K": [42, 42, 42, 45]}, "seebeck_mass_in_electron_masses": {"300 K": [9.9, 9.9, 9.8, 8.8], "600 K": [6.3, 6.3, 6.3, 5.8], "900 K": [4.9, 4.9, 4.9, 4.6]}, "highest_power_factor_over_relaxation_time_1e10_W_per_m_K2_s": {"300 K": 4.7, "600 K": 4.3, "900 K": 3.7}, "doping_at_that_power_factor_per_cm3": {"300 K": 1e+21, "600 K": 1e+21, "900 K": 1e+21}, "seebeck_coefficient_at_that_power_factor_microvolt_per_K": {"300 K": 193, "600 K": 222, "900 K": 243}, "gap_of_these_bands_eV": 8.11}, "ground_state": {"method": "r²SCAN", "program": "dft", "energy_above_hull_meV_per_atom": 19, "magnetic_order": "none"}, "notes_on_the_results": {"notes": ["The holes are so heavy that they may hop rather than move in bands, which the calculation assumes.", "The bands are r²SCAN's, corrected by a fit to HSE06's own levels at 36 k-points. Near the edges the fit misses a point that is left out of it by about 5 meV, on average.", "The bands have a gap of 8.11 eV, against a gap of 7.05 eV in r²SCAN with spin–orbit coupling.", "Within 0.3 eV of their top, the valence bands have maxima at the zone-boundary point k = (0, 0.5, 0) (one valley), at the zone-boundary point k = (0, 0.5, 0) (one valley, 0.02 eV lower), at the zone-boundary point k = (0, 0.5, 0.5) (one valley, 0.07 eV lower), at the zone-boundary point k = (0.5, −0.5, 0) (one valley, 0.12 eV lower) and further off at other points. Here k is in the reciprocal axes of the conventional cell. Valleys with a barrier of under 15 meV between them count as one. Where two bands cross, the interpolation can make the crossing look like a valley.", "The sums count the calculated bands' states within 1.2 eV of the band edges, with BoltzTraP2's limit on the Fermi function's argument (fd._FD_XMAX) set to 60. For the second set, our script finds the mean squared velocity at each energy in bins of 0.005 meV, on up to eight randomly shifted k-meshes.", "BoltzTraP2 interpolated the bands from 386 k-points that symmetry leaves distinct, and misses further points near the edges by about 1 meV. The crystal's lattice planes lie up to 8.6 Å apart, so each k-point near a band edge was put on a line of 16 across the zone, at right angles to those planes. As a check, the sums were repeated with lines of half as many, and with a Fourier series that is smoother from one line to the next, each time with other random shifts. That changes the given tables of Seebeck coefficients and conductivities by 5% or less, with a coefficient's size taken as at least 86 μV/K and at most 500. Any that it changes by over 5%, or doesn't give, is null, as is an axis's coefficient wherever its conductivity is. So is any mass or power factor that rests on one, or itself changes by over 10%, or whose best doping isn't settled.", "The highest power factor is sought among the dopings of 10¹⁷ to 10²¹ per cm³ that give the coefficient the carriers' own sign, and leave the Fermi level within 0.5 eV of the gap. At 600 and 900 K it is still rising at one of those limits."]}, "run_times": {"this_property": ["r²SCAN+SOC single point with band energies, 3 runs (42 atoms, 18 k-points): from 21 s (bands at 6 k-points) to 1.9 min (bands at 70 k-points) on 16 vCPUs (Intel Xeon), summing to 3.6 min.", "Gaussian-process model of a hybrid's correction to the bands, 3 runs: 1 s each on 4 vCPUs (AMD EPYC), summing to 3 s.", "HSE06+SOC single point with band energies, 4 runs (42 atoms, 8 k-points, light settings): from 2.1 min (bands at 6 k-points) to 3.1 min (bands at 9 k-points) on 32 vCPUs (Intel Xeon), summing to 11 min.", "r²SCAN+SOC single point with band energies, 4 runs (42 atoms, 18 k-points, bands at 78 k-points): 3.7 to 6.5 min each on 16 vCPUs (Intel Xeon), summing to 20 min.", "BoltzTraP2, band interpolation and Boltzmann transport, 3 runs (42 atoms, 28 bands): from 27 s (194 irreducible k-points) to 37 s (386 irreducible k-points) on 4 vCPUs (Intel Xeon), summing to 95 s.", "BoltzTraP2, band interpolation and search for valleys (42 atoms, 28 bands, 80 irreducible k-points): 2 s on 4 vCPUs (Intel Xeon).", "Together these used 12 vCPU-hours."]}}